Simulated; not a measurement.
{"formula": "NaCaLaH6", "space_group": "P3", "property": "spin–orbit splittings at the band edges", "method": {"name": "r²SCAN with spin–orbit coupling", "program": "dft", "known_error": "In our tests on 11 semiconductors with no atom heavier than tellurium, r²SCAN's split-off energies were typically 5% under the measured ones (in Carrier and Wei, arXiv:cond-mat/0403409), while its gaps are usually too narrow, and its spin splittings have had only one test against measurement (Sakano et al., arXiv:1205.3005)."}, "notes": ["The bands, and so the gap, were made self-consistent with spin–orbit coupling, with no atom moved.", "Coordinates of k are in the reciprocal axes of the conventional cell.", "The remaining notes are on the crystal's structure and ground state.", "The gap in r²SCAN is typically 20 to 30% too narrow, by our tests."], "values": {"r²SCAN_gap_without_the_coupling_eV": 3.55, "r²SCAN_gap_with_the_coupling_eV": 3.49, "valence_top_at": "Γ", "conduction_bottom_at": "near k = (0.33, 0.33, 0.31)", "valence_spin_splitting_meV": 0, "valence_spin_splitting_coefficient_α_eV_Å": "under 0.05", "conduction_spin_splitting_meV": 18}, "structure": {"cell": {"a": 5.929, "c": 3.747}, "sites": [["Na", "1a", 0, 0, 0], ["Ca", "1b", "1/3", "2/3", 0.0534], ["La", "1c", "2/3", "1/3", 0.5481], ["H", "3d", 0.0907, 0.72, 0.5529], ["H", "3d", 0.4182, 0.0863, 0.0482]], "relaxed_in": "r²SCAN", "starting_structure": "a calculated one, made by putting other elements into a structure from the Materials Project or the Crystallography Open Database and relaxing it with the learned potential PET-OMat"}, "ground_state": {"method": "r²SCAN", "program": "dft", "energy_above_hull_meV_per_atom": 14, "magnetic_order": "none"}, "notes_on_the_results": {"notes": ["Without the coupling, neither edge is a threefold level that lies clear of the other bands, so no split-off energy is given.", "Spins at the valence edge: the band's two branches lie within 1 meV of each other. Near Γ they have no splitting that is linear in k, or one with a coefficient under 0.05 eV Å. The fit gives about 0.027, which is too small to be resolved here.", "Spins at the conduction edge: the band's two branches lie 18 meV apart, with their spins along [0 0 1]. The edge is a valley away from the k-points at which time reversal makes them meet, so it has no linear coefficient. Of such points the band comes nearest to the edge at M, 312 meV higher, near which its branches part by 2αk, with α of 0.08 eV Å roughly along [0 0 1], under 0.05 roughly along [1 2 0], and next to nothing at right angles to both."]}, "run_times": {"this_property": ["r²SCAN+SOC single point with band energies (9 atoms, 96 k-points, with a search for the band edges over many further k-points): 5 s on 16 vCPUs (AMD EPYC)."]}}